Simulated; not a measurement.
{"formula": "Cr2SiO4", "space_group": "Fddd", "property": "the elastic constants, and the bulk, shear and Young's moduli, in a hybrid", "method": {"name": "small strains in a hybrid, starting from the crystal as relaxed in r²SCAN0", "program": "dft", "run_in": "r²SCAN0", "as_run": ["The DFT code strained the relaxed crystal in r²SCAN0. Its stresses aren't corrected for its coarse k-mesh, since we make no such correction for a magnetic insulator."], "by_quantity": ["bulk modulus: r²SCAN0, Hill's mean"], "in_general": "The crystal is strained slightly along each independent direction, in the hybrid that relaxed it and its own magnetic order. Each cell's atoms are relaxed on a coarse k-mesh, and r²SCAN's change of stress on a fine one corrects for that, except in a magnetic or correlated insulator, or where a strain nearly closes r²SCAN's gap. The moduli are Hill's means at 0 K. The DFT code relaxes the crystal and each strained cell's atoms, and gives the stresses. Our own scripts combine them and fit the constants."}, "notes": ["The DFT code strained the relaxed crystal in r²SCAN0. Its stresses aren't corrected for its coarse k-mesh, since we make no such correction for a magnetic insulator."], "caution": "Some of these results are doubtful; see the notes after them.", "structure": {"origin_choice": 2, "cell": {"a": 5.663, "b": 9.658, "c": 11.134}, "sites": [["Cr", "16f", 0.125, 0.4791, 0.125], ["Si", "8a", 0.125, 0.125, 0.125], ["O", "32h", 0.0433, 0.2712, 0.4508]], "relaxed_in": "r²SCAN0", "starting_structure": "a measured one from the Crystallography Open Database"}, "values": {"bulk_modulus_in_GPa": 122, "shear_modulus_in_GPa": 71, "Young's_modulus_in_GPa": 178}, "notes_on_the_results": {"notes": ["Elastic constants in GPa (atoms relaxed under strains of about 1%, x along a and y in the plane of a and b): C₁₁ = 325, C₁₂ = 61.0, C₁₃ = 144, C₂₂ = 104, C₂₃ = 40.1, C₃₃ = 436, C₄₄ = 33.8, C₅₅ = 100, C₆₆ = 65.2.", "A polycrystal, by Hill's mean: bulk modulus 122 GPa, shear modulus 70.8 GPa, Young's modulus 178 GPa, Poisson's ratio 0.26. The crystal is so anisotropic that the mean is only a rough guide, since Reuss's and Voigt's bounds put the bulk modulus between 93.4 and 151 GPa."]}, "run_times": {"this_calculation": ["r²SCAN0 relaxation in a fixed cell for the elastic constants, 7 runs (14 atoms, 32 k-points, spin-polarised): from 47 s (5 steps) to 84 s (6 steps) on 16 vCPUs, summing to 7.9 min."]}}